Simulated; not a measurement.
{"formula": "Rb3RuO3", "space_group": "Cmcm", "property": "altermagnetism and spin splitting", "method": {"name": "r²SCAN", "program": "dft", "known_error": "Its classing of a given order agreed with a second analysis for all 137 antiferromagnets in our tests, so it is as sure as the calculated order and structure."}, "notes": ["These values belong to the calculated collinear order, which may well not be the real one, and another order would have others.", "The remaining notes are on the crystal's structure and ground state.", "r²SCAN can choose the wrong magnetic order, or give one to a crystal that really has none."], "caution": "The crystal's structure or ground state is in some doubt; see the notes after the results.", "structure": {"cell": {"a": 9.418, "b": 11.452, "c": 5.821}, "sites": [["Rb", "4c", 0, 0.1086, 0.25], ["Rb", "8g", 0.2018, 0.3856, 0.25], ["Ru", "4c", 0, 0.7007, 0.25], ["O", "4c", 0, 0.8644, 0.25], ["O", "8g", 0.176, 0.6376, 0.25]], "relaxed_in": "r²SCAN", "starting_structure": "a calculated one from the Alexandria database"}, "values": {"is_altermagnet": false, "largest_spin_moment_within_a_sphere_μB": 0.49}, "ground_state": {"method": "r²SCAN", "program": "dft", "energy_above_hull_meV_per_atom": 0, "magnetic_order": "antiferromagnetic"}, "notes_on_the_results": {"notes": ["In the calculated order, spins are opposed in all of the Ru–Ru pairs at 5.44 Å and in all at 5.65 Å. The real crystal's pattern can be another.", "It isn't an altermagnet, since an inversion takes one spin's atoms to the other's, which makes the two spins' bands the same at every k-point. None of the orders that were searched is one.", "The remaining notes are on the crystal's structure and ground state.", "Without a U, the gap in r²SCAN of a compound with moments on an open d shell can be several times too narrow.", "The ground state leaves out spin–orbit coupling, which is strong on Ru, and can change or remove the moments, and with them the order and any gap."]}}